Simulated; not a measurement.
{"formula": "MnOF", "space_group": "P4_12_12", "property": "effective masses", "method": {"name": "r²SCAN+U without spin–orbit coupling or phonons, as the bare bands' conductivity masses, averaged over each edge's carriers at 300 K", "program": "The DFT code and BoltzTraP2 26.3.1"}, "notes": ["A carrier's mass is the harmonic mean over directions.", "The distance to the next band is the least at one k-point, among the states within 0.1 eV of the edge.", "A density-of-states mass is that of one band with both spins which would hold as many carriers.", "The moments are held in their order, which a real crystal may have lost at 300 K. Another order, even of nearly the same energy, can halve or double a heavy mass.", "These masses can depend strongly on the U, and with the same U two codes differed by a quarter in one of our tests. Real carriers in such a crystal may hop as small polarons, which are left out.", "The remaining notes are on the crystal's structure and ground state.", "In our tests on oxides, the gap in r²SCAN with a U missed measured ones by 0.5 eV on average, and was about as often too wide as too narrow.", "r²SCAN+U can choose the wrong magnetic order, or give one to a crystal that really has none."], "caution": "Some of these results are doubtful; see the notes after them.", "structure": {"cell": {"a": 4.566, "c": 6.199}, "sites": [["Mn", "4a", 0.029, 0.029, 0], ["O", "4a", 0.324, 0.324, 0], ["F", "4a", 0.727, 0.727, 0]], "relaxed_in": "r²SCAN+U (U = 1.7 eV on Mn)", "starting_structure": "a calculated one from the Alexandria database"}, "values": {"electron_mass_mₑ": 1.4, "electron_masses_by_direction_mₑ": {"in the ab plane": 1.4, "along c": 1.4}, "electron_density_of_states_mass_mₑ": 0.8, "effective_density_of_conduction_states_at_300_K_per_cm3": 1.8e+19, "conduction_bottom_at": "Γ", "distance_to_the_next_conduction_band_of_its_spin_eV": 1.29, "distance_to_the_conduction_bottom_of_the_other_spin_eV": 2.63, "hole_mass_mₑ": 5.5, "hole_masses_by_direction_mₑ": {"in the ab plane": 8.8, "along c": 3.2}, "hole_density_of_states_mass_mₑ": 4.0, "effective_density_of_valence_states_at_300_K_per_cm3": 2e+20, "valence_top_at": "Γ", "distance_to_the_next_valence_band_of_its_spin_eV": 0.0, "distance_to_the_valence_top_of_the_other_spin_eV": 0.64}, "ground_state": {"method": "r²SCAN+U", "program": "dft", "energy_above_hull_meV_per_atom": 17, "magnetic_order": "ferromagnetic"}, "notes_on_the_results": {"notes": ["The gap of these bands, 0.60 eV, is well under HSE06's, 2.13, but HSE06 can overstate the gaps of such compounds, so either may be the nearer.", "The remaining notes are on the crystal's structure and ground state.", "The gap depends on the magnetic order: on the k-points of the final runs in r²SCAN+U, an order with opposed spins at +11.0 meV per Mn has a gap about 0.5 eV wider than the given order's."], "on_the_method": {"known_error": "We have no test on magnets or on bands as narrow as its holes', whose masses depend strongly on the functional and the U, and whose real carriers often hop as small polarons."}}, "run_times": {"this_property": ["r²SCAN+U single point with band energies, 5 runs (12 atoms, 320 k-points, spin-polarised): from 14 s (bands at 50 k-points) to 44 s (bands at 320 k-points) on 16 vCPUs (AMD EPYC), summing to 2.1 min.", "BoltzTraP2, band interpolation and Boltzmann transport (12 atoms, 7 bands, 343 irreducible k-points): 8 s on 4 vCPUs (AMD EPYC).", "Together these used 34 vCPU-minutes."]}}